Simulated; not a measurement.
{"formula": "KNa2CrH6", "space_group": "P2_1/c", "property": "a calculation that gave no result", "of": {"calculation": "magnetocrystalline anisotropy", "settings": {"functional": "r2SCAN", "self-consistent": false}}, "method": {"name": "magnetocrystalline anisotropy, for the crystal as relaxed in r²SCAN", "program": "dft"}, "notes": ["The remaining notes are on the crystal's structure and ground state.", "r²SCAN can choose the wrong magnetic order, or give one to a crystal that really has none."], "caution": "The crystal's structure or ground state is in some doubt; see the notes after the results.", "structure": {"cell": {"a": 5.475, "b": 5.891, "c": 9.642, "beta": 124.41}, "sites": [["K", "2a", 0, 0, 0], ["Na", "4e", 0.2192, 0.0089, 0.7206], ["Cr", "2d", 0.5, 0, 0.5], ["H", "4e", 0.2219, 0.1428, 0.4933], ["H", "4e", 0.232, 0.6929, 0.8585], ["H", "4e", 0.4561, 0.1589, 0.335]], "relaxed_in": "r²SCAN", "starting_structure": "a calculated one from the Alexandria database"}, "ground_state": {"method": "r²SCAN", "program": "dft", "energy_above_hull_meV_per_atom": 36, "magnetic_order": "ferromagnetic"}, "notes_on_the_results": {"notes": ["The anisotropy is not settled, since second variation comes out unstable, and self-consistent runs alone aren't made for an order of so low a symmetry. The finest k-mesh has 36 points, with a smearing of 0.05 eV. An unstable response may be the method's fault, or the calculated collinear order may be no minimum.", "The remaining notes are on the crystal's structure and ground state.", "Without a U, the gap in r²SCAN of a compound with moments on an open d shell can be several times too narrow."]}, "run_times": {"this_calculation": ["r²SCAN single point with force-theorem magnetic anisotropy, stopped by an error, 3 runs (20 atoms, 36 k-points, spin-polarised): 24 to 64 s each on 16 vCPUs (Intel Xeon), summing to 1.9 min.", "r²SCAN single point (20 atoms, 36 k-points, spin-polarised): 39 s on 4 vCPUs (Intel Xeon).", "pymatgen, Ewald sums of magnetic dipoles: 2 s on 4 vCPUs (Intel Xeon).", "Together these used 34 vCPU-minutes."]}}